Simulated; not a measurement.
{"series": "Core levels of the products of the adsorption of AlMe2(OiPr) on the bare nonpolar faces of hexagonal semiconductors", "what_changes": "the compound", "about": "These values are gathered from the members' own records, and the series may have further members that aren't given here. A pair of members is compared in the methods that have both. The methods disagree on it if two put it in opposite orders, each by more than any stated margin, and it's otherwise too close to tell if one is within that margin. Signs are counted likewise. A percentage is null where the mean size is within the margin. Agreement between methods doesn't show that they're right.", "quantities": [{"quantity": "Al 2p3/2 binding energy from the clean face's vacuum level, in eV", "methods_and_checks": ["Plane-wave PAW DFT in VASP 6.6.1, as the difference of total energies with and without a core hole, corrected on a surface for the hole's periodic images. Each functional takes the same structure, which r²SCAN+rVV10 in our DFT code relaxed, mostly from a learned potential's proposal. Each element's binding energies are tied to one measured line, so the functionals' agreement on their size shows little, and it's their changes between members that test them. The runs have a frozen core, and on our test molecules r²SCAN's 2p shifts of Al, Si, P and S were on average 6 to 7% larger than all-electron PySCF's, by up to 0.6 eV, and some metals' were off by as large a share or more. A small shift whose initial- and final-state parts nearly cancel can be off by a larger one. A member with unlike atoms of an element gives the sort that its note names. Unless the quantity names an element, that atom can be of another element from one member to the next, as the one that binds comes first. Outside metals each face has its own zero, its vacuum level, so a change of binding energy between faces includes that of their potentials, and spectra wouldn't show it as it stands. Members can differ in their site and coverage, and their own records have the known errors."], "members": [{"member": "bare AlN(10-10)", "note": "2p3/2 of Al in C4H10AlO, bonded to O and C, and to 2 N of the surface; its sort is unchecked against measurements", "r²SCAN": 78.94, "HSE06": 78.88, "PBEsol": 78.83}, {"member": "bare GaN(10-10)", "note": "2p3/2 of Al in C4H10AlO, bonded to O and C, and to 2 N and Ga of the surface; its sort is unchecked against measurements", "r²SCAN": 78.92, "HSE06": 78.83, "PBEsol": 78.81}], "agreement": {"margin": 0.1, "all methods": {"on_each_member's_sign": {"agree": 2, "disagree": 0}, "on_each_pair's_order": {"agree": 0, "disagree": 0, "too_close_to_tell": 1}}, "HSE06 against r²SCAN": {"on_each_member's_sign": {"agree": 2, "disagree": 0}, "on_each_pair's_order": {"agree": 0, "disagree": 0, "too_close_to_tell": 1}, "mean_difference": -0.075, "mean_absolute_difference_as_percent_of_the_mean_size": 0.1, "mean_absolute_difference_in_changes_between_members_as_percent_of_their_mean_size": null}, "PBEsol against r²SCAN": {"on_each_member's_sign": {"agree": 2, "disagree": 0}, "on_each_pair's_order": {"agree": 0, "disagree": 0, "too_close_to_tell": 1}, "mean_difference": -0.11, "mean_absolute_difference_as_percent_of_the_mean_size": 0.1, "mean_absolute_difference_in_changes_between_members_as_percent_of_their_mean_size": null}}}, {"quantity": "shift from free AlMe2(OiPr)'s Al bonded to O and 2 C, in eV", "methods_and_checks": ["Plane-wave PAW DFT in VASP 6.6.1, as the difference of total energies with and without a core hole, corrected on a surface for the hole's periodic images. Each functional takes the same structure, which r²SCAN+rVV10 in our DFT code relaxed, mostly from a learned potential's proposal. Each element's binding energies are tied to one measured line, so the functionals' agreement on their size shows little, and it's their changes between members that test them. The runs have a frozen core, and on our test molecules r²SCAN's 2p shifts of Al, Si, P and S were on average 6 to 7% larger than all-electron PySCF's, by up to 0.6 eV, and some metals' were off by as large a share or more. A small shift whose initial- and final-state parts nearly cancel can be off by a larger one. A member with unlike atoms of an element gives the sort that its note names. Unless the quantity names an element, that atom can be of another element from one member to the next, as the one that binds comes first. Outside metals each face has its own zero, its vacuum level, so a change of binding energy between faces includes that of their potentials, and spectra wouldn't show it as it stands. Members can differ in their site and coverage, and their own records have the known errors."], "members": [{"member": "bare AlN(10-10)", "note": "2p3/2 of Al in C4H10AlO, bonded to O and C, and to 2 N of the surface; counted from free AlMe2(OiPr)'s Al bonded to O and 2 C; its sort is unchecked against measurements", "r²SCAN": -0.5, "HSE06": -0.55, "PBEsol": -0.54}, {"member": "bare GaN(10-10)", "note": "2p3/2 of Al in C4H10AlO, bonded to O and C, and to 2 N and Ga of the surface; counted from free AlMe2(OiPr)'s Al bonded to O and 2 C; its sort is unchecked against measurements", "r²SCAN": -0.52, "HSE06": -0.6, "PBEsol": -0.57}], "agreement": {"margin": 0.1, "all methods": {"on_each_member's_sign": {"agree": 2, "disagree": 0}, "on_each_pair's_order": {"agree": 0, "disagree": 0, "too_close_to_tell": 1}}, "HSE06 against r²SCAN": {"on_each_member's_sign": {"agree": 2, "disagree": 0}, "on_each_pair's_order": {"agree": 0, "disagree": 0, "too_close_to_tell": 1}, "mean_difference": -0.065, "mean_absolute_difference_as_percent_of_the_mean_size": 12.7, "mean_absolute_difference_in_changes_between_members_as_percent_of_their_mean_size": null}, "PBEsol against r²SCAN": {"on_each_member's_sign": {"agree": 2, "disagree": 0}, "on_each_pair's_order": {"agree": 0, "disagree": 0, "too_close_to_tell": 1}, "mean_difference": -0.045, "mean_absolute_difference_as_percent_of_the_mean_size": 8.8, "mean_absolute_difference_in_changes_between_members_as_percent_of_their_mean_size": null}}}, {"quantity": "O 1s binding energy from the clean face's vacuum level, in eV", "methods_and_checks": ["Plane-wave PAW DFT in VASP 6.6.1, as the difference of total energies with and without a core hole, corrected on a surface for the hole's periodic images. Each functional takes the same structure, which r²SCAN+rVV10 in our DFT code relaxed, mostly from a learned potential's proposal. Each element's binding energies are tied to one measured line, so the functionals' agreement on their size shows little, and it's their changes between members that test them. The runs have a frozen core, and on our test molecules r²SCAN's 2p shifts of Al, Si, P and S were on average 6 to 7% larger than all-electron PySCF's, by up to 0.6 eV, and some metals' were off by as large a share or more. A small shift whose initial- and final-state parts nearly cancel can be off by a larger one. A member with unlike atoms of an element gives the sort that its note names. Unless the quantity names an element, that atom can be of another element from one member to the next, as the one that binds comes first. Outside metals each face has its own zero, its vacuum level, so a change of binding energy between faces includes that of their potentials, and spectra wouldn't show it as it stands. Members can differ in their site and coverage, and their own records have the known errors."], "members": [{"member": "bare AlN(10-10)", "note": "1s of O in C4H10AlO, bonded to C and Al, and to Al of the surface; its sort is unchecked against measurements", "r²SCAN": 537.22, "HSE06": 537.16, "PBEsol": 537.32}, {"member": "bare GaN(10-10)", "note": "1s of O in C4H10AlO, bonded to C and Al, and to Ga of the surface; its sort is unchecked against measurements", "r²SCAN": 536.99, "HSE06": 536.92, "PBEsol": 537.09}], "agreement": {"margin": 0.1, "all methods": {"on_each_member's_sign": {"agree": 2, "disagree": 0}, "on_each_pair's_order": {"agree": 1, "disagree": 0}}, "HSE06 against r²SCAN": {"on_each_member's_sign": {"agree": 2, "disagree": 0}, "on_each_pair's_order": {"agree": 1, "disagree": 0}, "mean_difference": -0.065, "mean_absolute_difference_as_percent_of_the_mean_size": 0.0, "mean_absolute_difference_in_changes_between_members_as_percent_of_their_mean_size": 4.3}, "PBEsol against r²SCAN": {"on_each_member's_sign": {"agree": 2, "disagree": 0}, "on_each_pair's_order": {"agree": 1, "disagree": 0}, "mean_difference": 0.1, "mean_absolute_difference_as_percent_of_the_mean_size": 0.0, "mean_absolute_difference_in_changes_between_members_as_percent_of_their_mean_size": 0.0}}}, {"quantity": "shift from free AlMe2(OiPr)'s O bonded to C and Al, in eV", "methods_and_checks": ["Plane-wave PAW DFT in VASP 6.6.1, as the difference of total energies with and without a core hole, corrected on a surface for the hole's periodic images. Each functional takes the same structure, which r²SCAN+rVV10 in our DFT code relaxed, mostly from a learned potential's proposal. Each element's binding energies are tied to one measured line, so the functionals' agreement on their size shows little, and it's their changes between members that test them. The runs have a frozen core, and on our test molecules r²SCAN's 2p shifts of Al, Si, P and S were on average 6 to 7% larger than all-electron PySCF's, by up to 0.6 eV, and some metals' were off by as large a share or more. A small shift whose initial- and final-state parts nearly cancel can be off by a larger one. A member with unlike atoms of an element gives the sort that its note names. Unless the quantity names an element, that atom can be of another element from one member to the next, as the one that binds comes first. Outside metals each face has its own zero, its vacuum level, so a change of binding energy between faces includes that of their potentials, and spectra wouldn't show it as it stands. Members can differ in their site and coverage, and their own records have the known errors."], "members": [{"member": "bare AlN(10-10)", "note": "1s of O in C4H10AlO, bonded to C and Al, and to Al of the surface; counted from free AlMe2(OiPr)'s O bonded to C and Al; its sort is unchecked against measurements", "r²SCAN": 0.42, "HSE06": 0.41, "PBEsol": 0.4}, {"member": "bare GaN(10-10)", "note": "1s of O in C4H10AlO, bonded to C and Al, and to Ga of the surface; counted from free AlMe2(OiPr)'s O bonded to C and Al; its sort is unchecked against measurements", "r²SCAN": 0.19, "HSE06": 0.17, "PBEsol": 0.17}], "agreement": {"margin": 0.1, "all methods": {"on_each_member's_sign": {"agree": 2, "disagree": 0}, "on_each_pair's_order": {"agree": 1, "disagree": 0}}, "HSE06 against r²SCAN": {"on_each_member's_sign": {"agree": 2, "disagree": 0}, "on_each_pair's_order": {"agree": 1, "disagree": 0}, "mean_difference": -0.015, "mean_absolute_difference_as_percent_of_the_mean_size": 4.9, "mean_absolute_difference_in_changes_between_members_as_percent_of_their_mean_size": 4.3}, "PBEsol against r²SCAN": {"on_each_member's_sign": {"agree": 2, "disagree": 0}, "on_each_pair's_order": {"agree": 1, "disagree": 0}, "mean_difference": -0.02, "mean_absolute_difference_as_percent_of_the_mean_size": 6.6, "mean_absolute_difference_in_changes_between_members_as_percent_of_their_mean_size": 0.0}}}, {"quantity": "C 1s binding energy from the clean face's vacuum level, in eV", "methods_and_checks": ["Plane-wave PAW DFT in VASP 6.6.1, as the difference of total energies with and without a core hole, corrected on a surface for the hole's periodic images. Each functional takes the same structure, which r²SCAN+rVV10 in our DFT code relaxed, mostly from a learned potential's proposal. Each element's binding energies are tied to one measured line, so the functionals' agreement on their size shows little, and it's their changes between members that test them. The runs have a frozen core, and on our test molecules r²SCAN's 2p shifts of Al, Si, P and S were on average 6 to 7% larger than all-electron PySCF's, by up to 0.6 eV, and some metals' were off by as large a share or more. A small shift whose initial- and final-state parts nearly cancel can be off by a larger one. A member with unlike atoms of an element gives the sort that its note names. Unless the quantity names an element, that atom can be of another element from one member to the next, as the one that binds comes first. Outside metals each face has its own zero, its vacuum level, so a change of binding energy between faces includes that of their potentials, and spectra wouldn't show it as it stands. Members can differ in their site and coverage, and their own records have the known errors."], "members": [{"member": "bare AlN(10-10)", "note": "1s of C in CH3, bonded to 3 H, and to Al of the surface; its sort is unchecked against measurements", "r²SCAN": 287.69, "HSE06": 287.69, "PBEsol": 287.83}, {"member": "bare GaN(10-10)", "note": "1s of C in CH3, bonded to 3 H, and to Ga of the surface; its sort is unchecked against measurements", "r²SCAN": 288.28, "HSE06": 288.23, "PBEsol": 288.39}], "agreement": {"margin": 0.1, "all methods": {"on_each_member's_sign": {"agree": 2, "disagree": 0}, "on_each_pair's_order": {"agree": 1, "disagree": 0}}, "HSE06 against r²SCAN": {"on_each_member's_sign": {"agree": 2, "disagree": 0}, "on_each_pair's_order": {"agree": 1, "disagree": 0}, "mean_difference": -0.025, "mean_absolute_difference_as_percent_of_the_mean_size": 0.0, "mean_absolute_difference_in_changes_between_members_as_percent_of_their_mean_size": 8.5}, "PBEsol against r²SCAN": {"on_each_member's_sign": {"agree": 2, "disagree": 0}, "on_each_pair's_order": {"agree": 1, "disagree": 0}, "mean_difference": 0.125, "mean_absolute_difference_as_percent_of_the_mean_size": 0.0, "mean_absolute_difference_in_changes_between_members_as_percent_of_their_mean_size": 5.1}}}, {"quantity": "shift from free AlMe2(OiPr)'s C bonded to 3 H and Al, in eV", "methods_and_checks": ["Plane-wave PAW DFT in VASP 6.6.1, as the difference of total energies with and without a core hole, corrected on a surface for the hole's periodic images. Each functional takes the same structure, which r²SCAN+rVV10 in our DFT code relaxed, mostly from a learned potential's proposal. Each element's binding energies are tied to one measured line, so the functionals' agreement on their size shows little, and it's their changes between members that test them. The runs have a frozen core, and on our test molecules r²SCAN's 2p shifts of Al, Si, P and S were on average 6 to 7% larger than all-electron PySCF's, by up to 0.6 eV, and some metals' were off by as large a share or more. A small shift whose initial- and final-state parts nearly cancel can be off by a larger one. A member with unlike atoms of an element gives the sort that its note names. Unless the quantity names an element, that atom can be of another element from one member to the next, as the one that binds comes first. Outside metals each face has its own zero, its vacuum level, so a change of binding energy between faces includes that of their potentials, and spectra wouldn't show it as it stands. Members can differ in their site and coverage, and their own records have the known errors."], "members": [{"member": "bare AlN(10-10)", "note": "1s of C in CH3, bonded to 3 H, and to Al of the surface; counted from free AlMe2(OiPr)'s C bonded to 3 H and Al; its sort is unchecked against measurements", "r²SCAN": -1.88, "HSE06": -1.92, "PBEsol": -1.84}, {"member": "bare GaN(10-10)", "note": "1s of C in CH3, bonded to 3 H, and to Ga of the surface; counted from free AlMe2(OiPr)'s C bonded to 3 H and Al; its sort is unchecked against measurements", "r²SCAN": -1.3, "HSE06": -1.39, "PBEsol": -1.29}], "agreement": {"margin": 0.1, "all methods": {"on_each_member's_sign": {"agree": 2, "disagree": 0}, "on_each_pair's_order": {"agree": 1, "disagree": 0}}, "HSE06 against r²SCAN": {"on_each_member's_sign": {"agree": 2, "disagree": 0}, "on_each_pair's_order": {"agree": 1, "disagree": 0}, "mean_difference": -0.065, "mean_absolute_difference_as_percent_of_the_mean_size": 4.1, "mean_absolute_difference_in_changes_between_members_as_percent_of_their_mean_size": 8.6}, "PBEsol against r²SCAN": {"on_each_member's_sign": {"agree": 2, "disagree": 0}, "on_each_pair's_order": {"agree": 1, "disagree": 0}, "mean_difference": 0.025, "mean_absolute_difference_as_percent_of_the_mean_size": 1.6, "mean_absolute_difference_in_changes_between_members_as_percent_of_their_mean_size": 5.2}}}, {"quantity": "shift from free AlMe2(OiPr)'s C bonded to H, O and 2 C, in eV", "methods_and_checks": ["Plane-wave PAW DFT in VASP 6.6.1, as the difference of total energies with and without a core hole, corrected on a surface for the hole's periodic images. Each functional takes the same structure, which r²SCAN+rVV10 in our DFT code relaxed, mostly from a learned potential's proposal. Each element's binding energies are tied to one measured line, so the functionals' agreement on their size shows little, and it's their changes between members that test them. The runs have a frozen core, and on our test molecules r²SCAN's 2p shifts of Al, Si, P and S were on average 6 to 7% larger than all-electron PySCF's, by up to 0.6 eV, and some metals' were off by as large a share or more. A small shift whose initial- and final-state parts nearly cancel can be off by a larger one. A member with unlike atoms of an element gives the sort that its note names. Unless the quantity names an element, that atom can be of another element from one member to the next, as the one that binds comes first. Outside metals each face has its own zero, its vacuum level, so a change of binding energy between faces includes that of their potentials, and spectra wouldn't show it as it stands. Members can differ in their site and coverage, and their own records have the known errors."], "members": [{"member": "bare AlN(10-10)", "note": "1s of C in C4H10AlO, bonded to H, O and 2 C; counted from free AlMe2(OiPr)'s C bonded to H, O and 2 C; its sort is unchecked against measurements", "r²SCAN": -0.22, "HSE06": -0.22, "PBEsol": -0.25}, {"member": "bare GaN(10-10)", "note": "1s of C in C4H10AlO, bonded to H, O and 2 C; counted from free AlMe2(OiPr)'s C bonded to H, O and 2 C; its sort is unchecked against measurements", "r²SCAN": -0.26, "HSE06": -0.29, "PBEsol": -0.3}], "agreement": {"margin": 0.1, "all methods": {"on_each_member's_sign": {"agree": 2, "disagree": 0}, "on_each_pair's_order": {"agree": 0, "disagree": 0, "too_close_to_tell": 1}}, "HSE06 against r²SCAN": {"on_each_member's_sign": {"agree": 2, "disagree": 0}, "on_each_pair's_order": {"agree": 0, "disagree": 0, "too_close_to_tell": 1}, "mean_difference": -0.015, "mean_absolute_difference_as_percent_of_the_mean_size": 6.2, "mean_absolute_difference_in_changes_between_members_as_percent_of_their_mean_size": null}, "PBEsol against r²SCAN": {"on_each_member's_sign": {"agree": 2, "disagree": 0}, "on_each_pair's_order": {"agree": 0, "disagree": 0, "too_close_to_tell": 1}, "mean_difference": -0.035, "mean_absolute_difference_as_percent_of_the_mean_size": 14.6, "mean_absolute_difference_in_changes_between_members_as_percent_of_their_mean_size": null}}}, {"quantity": "shift from free AlMe2(OiPr)'s C bonded to 3 H and C, in eV", "methods_and_checks": ["Plane-wave PAW DFT in VASP 6.6.1, as the difference of total energies with and without a core hole, corrected on a surface for the hole's periodic images. Each functional takes the same structure, which r²SCAN+rVV10 in our DFT code relaxed, mostly from a learned potential's proposal. Each element's binding energies are tied to one measured line, so the functionals' agreement on their size shows little, and it's their changes between members that test them. The runs have a frozen core, and on our test molecules r²SCAN's 2p shifts of Al, Si, P and S were on average 6 to 7% larger than all-electron PySCF's, by up to 0.6 eV, and some metals' were off by as large a share or more. A small shift whose initial- and final-state parts nearly cancel can be off by a larger one. A member with unlike atoms of an element gives the sort that its note names. Unless the quantity names an element, that atom can be of another element from one member to the next, as the one that binds comes first. Outside metals each face has its own zero, its vacuum level, so a change of binding energy between faces includes that of their potentials, and spectra wouldn't show it as it stands. Members can differ in their site and coverage, and their own records have the known errors."], "members": [{"member": "bare AlN(10-10)", "note": "1s of C in C4H10AlO, bonded to 3 H and C; counted from free AlMe2(OiPr)'s C bonded to 3 H and C; its sort is unchecked against measurements", "r²SCAN": -0.53, "HSE06": -0.54, "PBEsol": -0.56}, {"member": "bare GaN(10-10)", "note": "1s of C in C4H10AlO, bonded to 3 H and C; counted from free AlMe2(OiPr)'s C bonded to 3 H and C; its sort is unchecked against measurements", "r²SCAN": -0.57, "HSE06": -0.61, "PBEsol": -0.6}], "agreement": {"margin": 0.1, "all methods": {"on_each_member's_sign": {"agree": 2, "disagree": 0}, "on_each_pair's_order": {"agree": 0, "disagree": 0, "too_close_to_tell": 1}}, "HSE06 against r²SCAN": {"on_each_member's_sign": {"agree": 2, "disagree": 0}, "on_each_pair's_order": {"agree": 0, "disagree": 0, "too_close_to_tell": 1}, "mean_difference": -0.025, "mean_absolute_difference_as_percent_of_the_mean_size": 4.5, "mean_absolute_difference_in_changes_between_members_as_percent_of_their_mean_size": null}, "PBEsol against r²SCAN": {"on_each_member's_sign": {"agree": 2, "disagree": 0}, "on_each_pair's_order": {"agree": 0, "disagree": 0, "too_close_to_tell": 1}, "mean_difference": -0.03, "mean_absolute_difference_as_percent_of_the_mean_size": 5.5, "mean_absolute_difference_in_changes_between_members_as_percent_of_their_mean_size": null}}}, {"quantity": "shift from the substrate's own line, of a surface atom that the species has changed, in eV", "methods_and_checks": ["Plane-wave PAW DFT in VASP 6.6.1, as the difference of total energies with and without a core hole, corrected on a surface for the hole's periodic images. Each functional takes the same structure, which r²SCAN+rVV10 in our DFT code relaxed, mostly from a learned potential's proposal. Each element's binding energies are tied to one measured line, so the functionals' agreement on their size shows little, and it's their changes between members that test them. The runs have a frozen core, and on our test molecules r²SCAN's 2p shifts of Al, Si, P and S were on average 6 to 7% larger than all-electron PySCF's, by up to 0.6 eV, and some metals' were off by as large a share or more. A small shift whose initial- and final-state parts nearly cancel can be off by a larger one. A member with unlike atoms of an element gives the sort that its note names. Unless the quantity names an element, that atom can be of another element from one member to the next, as the one that binds comes first. Outside metals each face has its own zero, its vacuum level, so a change of binding energy between faces includes that of their potentials, and spectra wouldn't show it as it stands. Members can differ in their site and coverage, and their own records have the known errors."], "members": [{"member": "bare AlN(10-10)", "note": "2p3/2 of surface Al bonded to 3 N, and to O of the species; its sort is unchecked against measurements", "r²SCAN": 0.43, "HSE06": 0.45, "PBEsol": 0.42}, {"member": "bare GaN(10-10)", "note": "2p3/2 of surface Ga bonded to 3 N, and to C of the species; its sort is unchecked against measurements", "r²SCAN": -0.05, "HSE06": -0.05, "PBEsol": -0.05}], "agreement": {"margin": 0.1, "all methods": {"on_each_member's_sign": {"agree": 1, "disagree": 0, "too_close_to_tell": 1}, "on_each_pair's_order": {"agree": 1, "disagree": 0}}, "HSE06 against r²SCAN": {"on_each_member's_sign": {"agree": 1, "disagree": 0, "too_close_to_tell": 1}, "on_each_pair's_order": {"agree": 1, "disagree": 0}, "mean_difference": 0.01, "mean_absolute_difference_as_percent_of_the_mean_size": 4.2, "mean_absolute_difference_in_changes_between_members_as_percent_of_their_mean_size": 4.2}, "PBEsol against r²SCAN": {"on_each_member's_sign": {"agree": 1, "disagree": 0, "too_close_to_tell": 1}, "on_each_pair's_order": {"agree": 1, "disagree": 0}, "mean_difference": -0.005, "mean_absolute_difference_as_percent_of_the_mean_size": 2.1, "mean_absolute_difference_in_changes_between_members_as_percent_of_their_mean_size": 2.1}}}]}